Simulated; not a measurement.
{"formula": "MnZr2Se4", "space_group": "C2/m", "property": "magnetic ground state among collinear orders", "method": {"name": "r²SCAN", "program": "dft", "known_error": "On metals of V to Ni other than oxides and halides in our tests, it told rightly whether a magnet has a net moment or is an antiferromagnet in 82 of 96, made strong magnets' net moments 14% too large on average, and gave moments to 13 of 22 that have no magnetic order. Its competing phases and elements may have used any of our builds. Put on one zero, their energies agreed within 0.13 meV per atom in nine of ten, but about one magnetic run in fifty ended in another state."}, "notes": ["The moments are spins alone, and a site's is that within a sphere whose radius is about 0.4 of its atom's shortest bond.", "Plain r²SCAN's moments in the antiferromagnetic metals that we tested were about right where the measured ones are large, but 1 to 2 μB too high where those are about 2 μB or less. Plain r²SCAN also gives moments, small or large, to many metals that have no magnetic order.", "Without a U, r²SCAN can turn an insulating sulfide or selenide with moments into a metal, as r²SCAN did GaV₄S₈ in our tests, though most such metals had no gap in HSE06 either."], "caution": "Some of these results are doubtful; see the notes after them.", "structure": {"cell": {"a": 14.277, "b": 3.759, "c": 6.527, "beta": 117}, "sites": [["Mn", "2a", 0, 0, 0], ["Zr", "4i", 0.2517, 0, 0.2373], ["Se", "4i", 0.1175, 0, 0.7833], ["Se", "4i", 0.3765, 0, 0.7083]], "relaxed_in": "r²SCAN", "starting_structure": "a calculated one from the Alexandria database"}, "values": {"magnetic_order": "antiferromagnetic", "kind_of_order_is_decided_in_this_method": true, "net_moment_μB_per_formula_unit": 0.0, "site_moments_μB": {"Mn": [4.16, -4.16], "Zr": [0.17, -0.17]}, "list_of_orders": [{"order": "the ground state's order (spins opposed in none of the Mn–Mn pairs at 3.76 Å, all at 6.53 Å, none at 7.38 Å and all at 7.40 Å)", "energy_meV_per_magnetic_atom": -13.0}, {"order": "parallel spins", "energy_meV_per_magnetic_atom": 0}, {"order": "spins opposed in none of the Mn–Mn pairs at 3.76 Å, all at 6.53 Å, all at 7.38 Å and none at 7.40 Å", "energy_meV_per_magnetic_atom": 24}, {"order": "spins opposed in all of the Mn–Mn pairs at 3.76 Å, none at 6.53 Å, half at 7.38 Å and half at 7.40 Å", "energy_meV_per_magnetic_atom": 25}]}, "ground_state": {"method": "r²SCAN", "program": "dft", "energy_above_hull_meV_per_atom": 11}, "notes_on_the_results": {"notes": ["By their coarse meshes of k-points, the list's energies can be several meV off.", "Spins are parallel out to 3.76 Å, and opposed in all of the Mn–Mn pairs at 6.53 Å and in none at 7.38 Å. The spins form alternating (001) layers, 5.8 Å apart.", "This is the lowest state found from six collinear starts. The list's distances and energies, per Mn, are from rougher runs with fewer k-points, on the structure relaxed from parallel spins. With the full k-points, and relaxed only where that promised a gain, this state lies 10.9 meV per Mn below parallel spins. Relaxing this order promised next to no gain, so its structure is the one to which the parallel start relaxed. The list leaves out further states, from +29 up."]}}